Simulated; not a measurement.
{"formula": "Rb2TbYO4", "space_group": "P-3m1", "property": "self-trapping of a carrier as a small polaron", "of": {"carrier": "electron"}, "method": {"name": "r²SCAN supercell at one k-point, searched from several distortions in PBEsol, with the carrier's self-interaction avoided by taking its energy from an orbital of the distorted, neutral cell and its forces from a run with a twentieth of it", "program": "VASP 6.6.1, with our DFT code for the permittivities", "known_error": "In 34 cases in oxides and halides, of which only three were free holes, it agreed with measurement on whether a carrier traps itself."}, "notes": ["Only a few of the crystal's bonds and sites were distorted, so a trap elsewhere isn't ruled out.", "The remaining notes are on the crystal's structure and ground state.", "Tb is calculated as trivalent, with its 4f electrons held in the core, so their moment and levels are left out. Its PAW file is pslibrary's, regenerated with an added f projector that was set by agreement with VASP.", "Tb's filled 4f level can really lie above the anions' bands, and narrow the gap greatly.", "The gap in r²SCAN is usually too narrow, unless a real 4f level lies inside it."], "values": {"trapping_energy_eV": 0.0}, "structure": {"cell": {"a": 3.489, "c": 13.017}, "sites": [["Rb", "2d", "1/3", "2/3", 0.2505], ["Tb", "1a", 0, 0, 0], ["Y", "1b", 0, 0, 0.5], ["O", "2d", "1/3", "2/3", 0.5877], ["O", "2d", "1/3", "2/3", 0.9112]], "relaxed_in": "r²SCAN", "starting_structure": "a calculated one from the Open Quantum Materials Database"}, "ground_state": {"method": "r²SCAN", "program": "our DFT code", "energy_above_hull_meV_per_atom": 0, "magnetic_order_without_4f_moments": "none"}, "notes_on_the_results": {"notes": ["The supercell has 72 atoms, and its images lie 10.5 Å apart. In that cell, at one mean-value k-point, away from Γ, VASP relaxed four starting distortions with PBEsol, in which none bound the electron, and then the likeliest of them with r²SCAN. In r²SCAN, at that k-point, the undistorted cell's lowest empty orbital is 51% on Rb, 25% on Tb and 20% on Y, counting only what lies within spheres about the atoms, which would miss much of it if it is s-like.", "No self-trapped electron was found. From the likeliest starting structure it spread too far to count as localised in both functionals, even when the forces that it exerts on the atoms were artificially increased. So the trapping energy is given as 0. A large polaron, wider than the cell, isn't ruled out.", "A starting distortion around a single atom was calculated for Rb, Tb and Y, and for no other element. The 4f shell of Tb is frozen, so the electron can't go into it here. If it does in the real crystal, it is trapped more deeply."]}, "run_times": {"this_property": ["Our DFT code, r²SCAN single point (8 atoms, 98 k-points): 7 s on 4 vCPUs (Intel Xeon).", "Our DFT code, r²SCAN DFPT Γ-point phonons, permittivity and Born charges with their ground state (8 atoms, 98 k-points, 128-point k-mesh for the field's response in a reduced basis, 576-point k-mesh for the sum of the electric susceptibility): 57 s on 16 vCPUs (AMD EPYC).", "pydefect, finite-size charge corrections, 2 runs: 2 to 3 s each on 4 vCPUs (AMD EPYC)."]}}